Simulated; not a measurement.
{"formula": "Nb2RuPtSn2", "space_group": "I-42d", "property": "elastic stiffness", "method": {"name": "r²SCAN, from the stresses under strains of about 1% with the atoms relaxed, at 0 K", "program": "dft", "known_error": "In our tests of r²SCAN on semiconductors and insulators without moments, the bulk modulus was typically 6% from the measured one (167 crystals), and the shear modulus 4%, mostly too high (57)."}, "notes": ["The constants are the independent ones, in Voigt's notation, with x along a and y in the plane of a and b.", "The first three moduli are a polycrystal's, as Hill's means of Reuss's and Voigt's bounds, and they give the sound speeds and the Debye temperature. The hydrostatic bulk modulus is a single crystal's, in the limit of zero pressure. The minimum conductivity is Cahill's estimate of what vibrations alone would carry in the same solid fully disordered, at high temperature, and isn't the crystal's.", "An elastically stable crystal can still have unstable vibrations.", "The values leave out spin–orbit coupling.", "The remaining notes are on the crystal's structure and ground state.", "In an intermetallic compound, boride, carbide or silicide of a transition metal, the gap in r²SCAN can be too wide as well as too narrow."], "structure": {"cell": {"a": 6.215, "c": 12.394}, "sites": [["Nb", "8d", 0.241, 0.25, 0.125], ["Ru", "4a", 0, 0, 0], ["Pt", "4b", 0, 0, 0.5], ["Sn", "8d", 0.7531, 0.25, 0.125]], "relaxed_in": "r²SCAN", "starting_structure": "a calculated one from the Open Quantum Materials Database"}, "values": {"bulk_modulus_GPa": 173, "shear_modulus_GPa": 69.9, "young_modulus_GPa": 185, "poisson_ratio": 0.32, "elastically_stable": true, "elastic_constants_GPa": {"C11": 260, "C12": 129, "C13": 128, "C33": 262, "C44": 73.4, "C66": 71.2}, "density_g_per_cm3": 9.98, "hydrostatic_bulk_modulus_GPa": 173, "bulk_modulus_bounds_GPa": [173, 173], "shear_modulus_bounds_GPa": [69.8, 70.0], "universal_anisotropy_index": 0.01, "bulk_over_shear_modulus": 2.47, "young_moduli_along_x_y_z_GPa": [175, 175, 177], "linear_compressibilities_along_x_y_z_per_TPa": [1.94, 1.94, 1.92], "longitudinal_sound_speed_km_per_s": 5.16, "transverse_sound_speed_km_per_s": 2.65, "mean_sound_speed_km_per_s": 2.96, "debye_temperature_K": 325, "minimum_lattice_thermal_conductivity_W_per_m_K": 0.79}, "ground_state": {"method": "r²SCAN", "program": "dft", "energy_above_hull_meV_per_atom": 0, "magnetic_order": "none"}, "run_times": {"this_property": ["r²SCAN relaxation in a fixed cell for the elastic constants, 4 runs (12 atoms, 245 k-points): from 37 s (5 steps) to 52 s (4 steps) on 16 vCPUs (AMD EPYC), summing to 3.0 min."]}}